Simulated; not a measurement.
{"formula": "NaCu2ZrCl8", "space_group": "P-1", "property": "relaxed structure and formation energy", "method": {"name": "r²SCAN+rVV10", "program": "dft", "known_error": "On compounds with a large volume per atom in our tests, it missed measured formation enthalpies by 0.06 eV per atom and volumes by 1.7% on average. Its competing phases and elements may have used any of our builds. Put on one zero, their energies agreed within 0.13 meV per atom in nine of ten, but about one magnetic run in fifty ended in another state."}, "notes": ["The hull is built from a list of measured and predicted phases of these elements, in the same method. Most of those were relaxed by a learned potential and then loosely by DFT, which in a few left the potential's cell as it was.", "In our tests the cohesive energies of 22 transition metals missed by 0.4 eV per atom on average, and a compound carries its elements' errors in proportion.", "A label such as Cl1 counts that element's sites, in the structure's order.", "Our list of phases has no other structure of this formula, so none was compared.", "r²SCAN binds monovalent Cu in halides too weakly against divalent Cu and the metal, by 0.3 to 0.5 eV for each Cu atom in our tests against measurement. So it makes the real CuCl, CuBr and CuI unstable, and halides with less Cu too stable.", "Without a U, the gap in r²SCAN+rVV10 of a compound with moments on an open d shell can be several times too narrow.", "r²SCAN+rVV10 can choose the wrong magnetic order, or give one to a crystal that really has none."], "caution": "Some of these results are doubtful; see the notes after them.", "structure": {"cell": {"a": 6.154, "b": 6.38, "c": 7.913, "alpha": 108.71, "beta": 89.26, "gamma": 103.22}, "sites": [["Na", "1a", 0, 0, 0], ["Cu", "2i", 0.5352, 0.3481, 0.8222], ["Zr", "1b", 0, 0, 0.5], ["Cl", "2i", 0.1014, 0.7413, 0.2112], ["Cl", "2i", 0.1123, 0.7784, 0.6675], ["Cl", "2i", 0.3856, 0.247, 0.5408], ["Cl", "2i", 0.4354, 0.2699, 0.0705]], "relaxed_in": "r²SCAN+rVV10", "before_relaxation": {"source": "a calculated one from the Alexandria database", "space_group": "P-1", "cell": {"a": 6.674, "b": 6.706, "c": 7.925, "alpha": 105.69, "beta": 91.07, "gamma": 98.83}, "sites": [["Na", "1a", 0, 0, 0], ["Cu", "2i", 0.4662, 0.4133, 0.8116], ["Zr", "1b", 0, 0, 0.5], ["Cl", "2i", 0.1167, 0.7713, 0.2313], ["Cl", "2i", 0.118, 0.7869, 0.6776], ["Cl", "2i", 0.3518, 0.2311, 0.5439], ["Cl", "2i", 0.4075, 0.2644, 0.0356]]}}, "values": {"formation_energy_eV_per_atom": -1.554, "energy_above_hull_meV_per_atom": 26, "cohesive_energy_eV_per_atom": 3.71, "band_gap_eV": 0.34, "gap_is_direct": false, "least_direct_gap_eV": 0.43, "density_g_per_cm3": 3.05, "volume_Å3_per_atom": 23.82, "magnetic_order": "ferromagnetic", "kind_of_order_is_decided_in_this_method": false, "net_moment_μB_per_formula_unit": 1.0, "dimensions_of_bonding": 3, "is_polar": false, "nearest_neighbours_Å": {"Cu–Cl": 2.22, "Zr–Cl": 2.43, "Na–Cl": 2.72}, "neighbours": {"Na": "6 Cl (2 at 2.72, 2 at 2.79 and 2 at 2.86 Å) [NaCl₆ octahedron, angles 77 to 103°]", "Cu": "4 Cl at 2.22 to 2.42 Å [CuCl₄, with angles of 98 to 137°]", "Zr": "6 Cl (2 at 2.43, 2 at 2.49 and 2 at 2.52 Å) [ZrCl₆ octahedron]", "Cl1": "1 Cu at 2.42 Å, 1 Zr at 2.52 Å (Cu–Cl–Zr 122°) and 1 Na at 2.86 Å", "Cl2": "1 Zr at 2.43 Å and 1 Na at 2.72 Å", "Cl3": "1 Cu at 2.25 Å and 1 Zr at 2.49 Å (Cu–Cl–Zr 112°)", "Cl4": "2 Cu at 2.22 and 2.27 Å (82° apart) and 1 Na at 2.79 Å"}, "shortest_distances_of_other_pairs_Å": {"Cu–Cu": 2.95, "Cu–Zr": 3.94, "Na–Zr": 3.96}, "lowest_mixture_of_other_formulas": [{"formula": "Na2ZrCl6", "space_group": "Pnnm", "share_of_atoms": 0.375, "formation_energy_eV_per_atom": -2.181, "structure_is_from": "Alexandria"}, {"formula": "Cu3Cl4", "space_group": "I-42m", "share_of_atoms": 0.292, "formation_energy_eV_per_atom": -0.725, "structure_is_from": "OQMD"}, {"formula": "ZrCl4", "space_group": "P2/c", "share_of_atoms": 0.208, "formation_energy_eV_per_atom": -2.161, "structure_is_from": "the Materials Project"}, {"formula": "CuCl2", "space_group": "C2/m", "share_of_atoms": 0.125, "formation_energy_eV_per_atom": -0.804, "structure_is_from": "the Materials Project"}], "energy_above_that_mixture_meV_per_atom": 26}, "notes_on_the_results": {"notes": ["DFT reaches this structure both by itself and after a learned potential has taken the relaxation's first steps. No distortion of lower symmetry was looked for, except any that an order of spins or orbitals brings, so the crystal may be unstable against one.", "The crystal's relaxation moved far from the starting structure.", "Through its 6 Cl, Na shares edges with 2 Zr, and corners with 6 Cu. Through its 4 Cl, Cu shares an edge with 1 Cu, and corners with 3 Na and 2 Zr. Through its 6 Cl, Zr shares edges with 2 Na, and corners with 4 Cu.", "The crystal's strongest bonds, judged by their lengths, formed layers before its relaxation, and now form a three-dimensional network. A bond that joins them, Cu–Cl, has shortened from 3.20 to 2.42 Å.", "The formation energy is relative to bcc Na, fcc Cu, ω-Zr (lower in r²SCAN+rVV10 than its usual form) and Cl₂ molecules.", "The magnetic order is undecided, since the lowest states are too close to rank with confidence.", "The gap depends on the order: in r²SCAN+rVV10 and on the same k-points, another state, with opposed spins and no net moment, has a gap that is 0.10 eV wider.", "The band gap is indirect, from the zone-boundary point k = (0.5, −0.5, 0.5) to the zone-boundary point k = (0, 0.5, 0). Both edges of the gap belong to the minority spin. The least direct gap within one spin lies at the zone-boundary point k = (0, 0.5, 0). Here k is in the reciprocal axes of the conventional cell."]}, "run_times": {"relaxation_and_ground_state": ["The learned potential PET-MAD, first guess at the structure, which DFT may not use (12 atoms): 21 s on 4 vCPUs (AMD EPYC).", "r²SCAN+rVV10 single point, 36 runs: from 8 s (12 atoms, 75 k-points, light settings) to 62 s (24 atoms, 40 k-points, spin-polarised, light settings) on 16 vCPUs (Intel Xeon), summing to 16 min.", "r²SCAN+rVV10 relaxation, 3 runs (12 atoms, spin-polarised): from 11 s (40 k-points, 2 steps) to 43 s (36 k-points, 11 steps) on 16 vCPUs (Intel Xeon), summing to 91 s.", "r²SCAN+rVV10 single point (24 atoms, 48 k-points, spin-polarised, light settings): 73 s on 16 vCPUs (Intel Xeon).", "r²SCAN+rVV10 single point with band energies, 3 runs (12 atoms, 144 k-points, spin-polarised): from 19 s (bands at 30 k-points) to 46 s (bands at 261 k-points) on 16 vCPUs (Intel Xeon), summing to 1.8 min.", "Together these used 5.4 vCPU-hours."]}}